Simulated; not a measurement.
{"formula": "SrIn3Sn", "space_group": "Cmcm", "property": "orbital make-up of the electronic states", "method": {"name": "r²SCAN, with Löwdin's projections of the states", "program": "our DFT code", "known_error": "In our tests on 61 crystals, our DFT code and VASP agreed within 0.05 eV on a centre and 1 point on a share nine times in ten, but another choice of orbitals often changes a share by 10 to 60% of itself, and typically moves a centre by 0.1 eV, or by 0.3 for an early metal's d and 0.7 for a metal's p."}, "notes": ["Our DFT code projects the states on free atoms' orbitals, made orthogonal by Löwdin's method, and our own script averages over energy, so counts and shares are approximate.", "A shell's centre is the mean energy of the middle 80% of its filled states, over all its element's atoms, and its marks are the means around their 10% and 90% points. Its count includes its share of the bonds, so a formally empty shell has one too.", "Energies are from the Fermi level, and states are counted down to −17 eV. A shell may have gaps between its marks, so its centre is a mean and needn't be a level. Weight in a distant band can pull a mark far out, and the centre too.", "Densities of states are of both spins, and are converged to about 5%, except beside narrow peaks and in dips. Those at the Fermi level are averaged over about 0.1 eV, so beside a steep edge they take in its tail.", "The rest of the states lies in shells that aren't named, such as most elements' outer s, or in no orbital, as between the atoms. Most metals' empty p shells aren't projected on, so their neighbours' counts and shares take in part of that weight.", "The empty d shell of Sr is projected on for the shares, and not for the counts.", "The d shell of Sr is wide enough to take in part of the neighbours' states, so its weight at the Fermi level can be too high.", "These states are calculated without spin–orbit coupling, which would split In 5p and Sn 5p.", "The remaining notes are on the crystal's structure and ground state.", "r²SCAN puts grey tin, the reference for Sn, about 0.1 eV per atom too far below white tin, the metal (against the real difference in Mehl et al., arXiv:2010.07168). So a metal's formation energy can be about 0.1 eV too high for each Sn atom, as our fit to measured intermetallics also finds, with a wide scatter. That changes its energy above the hull only where elemental Sn is a competing phase."], "structure": {"cell": {"a": 7.328, "b": 11.528, "c": 7.164}, "sites": [["Sr", "4c", 0, 0.2364, 0.25], ["In", "4c", 0, 0.6346, 0.25], ["In", "8e", 0.2636, 0, 0], ["Sn", "4c", 0, 0.8784, 0.25]], "relaxed_in": "r²SCAN", "starting_structure": "a calculated one from the Alexandria database"}, "values": {"filled_shells": {"In 5s": {"electrons_per_atom": 1.2, "centre_eV": -5.71, "lower_mark_eV": -9.1, "upper_mark_eV": -1.6}, "In 5p": {"electrons_per_atom": 2.2, "centre_eV": -3.3, "lower_mark_eV": -8.0, "upper_mark_eV": -0.8}, "Sn 5s": {"electrons_per_atom": 1.4, "centre_eV": -7.74, "lower_mark_eV": -9.6, "upper_mark_eV": -3.0}, "Sn 5p": {"electrons_per_atom": 3.0, "centre_eV": -3.08, "lower_mark_eV": -6.4, "upper_mark_eV": -0.9}}, "states_at_the_fermi_level_per_eV_per_atom": 0.29, "mean_states_per_eV_per_atom_in_ranges_from_the_fermi_level": {"−1.5 to 0 eV": 0.35, "−0.3 to 0 eV": 0.27, "0 to 0.3 eV": 0.33, "0 to 1.5 eV": 0.49}, "shares_at_the_fermi_level_percent": {"In 5p": 44, "In 5s": 18, "Sn 5p": 13, "Sr 4d": 12, "Sn 5s": 6, "the rest": 8}, "states_at_the_fermi_level_per_eV_per_atom_of_its_element": {"Sr 4d": 0.17, "In 5s": 0.085, "In 5p": 0.21, "Sn 5s": 0.085, "Sn 5p": 0.19}}, "ground_state": {"method": "r²SCAN", "program": "our DFT code", "energy_above_hull_meV_per_atom": 46, "magnetic_order": "none"}, "notes_on_the_results": {"notes": ["Within 1.5 eV of the Fermi level the density of states, per eV and atom and averaged over about 0.1 eV, is highest (0.66) at +0.70 eV. Within 1.5 eV of the Fermi level it is lowest (0.27) at −0.20 eV."]}, "run_times": {"this_property": ["Our DFT code, r²SCAN single point with density of states, 2 runs (10 atoms, 180 k-points, 1,089-point k-mesh for the density of states): 32 to 33 s each on 16 vCPUs (AMD EPYC).", "Of these, the runs added for the analysis of the shells (methods run: r²SCAN) used 8.5 vCPU-minutes.", "Of these, the runs added for the analysis of the Fermi level (methods run: r²SCAN) used 8.8 vCPU-minutes.", "A calculation may also rest on runs that weren't added for it."]}}